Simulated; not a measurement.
{"formula": "Ba3CaSb2O6", "space_group": "P-3m1", "property": "relaxed structure and formation energy", "method": {"name": "r²SCAN", "program": "dft", "known_error": "On oxides and halides in our tests, it missed measured formation enthalpies by 0.07 eV per atom and volumes by 1% on average. Its competing phases and elements may have used any of our builds. Put on one zero, their energies agreed within 0.13 meV per atom in nine of ten, but about one magnetic run in fifty ended in another state."}, "notes": ["A learned potential took the relaxation's first steps, and DFT finished it. No distortion of lower symmetry was looked for, except any that an order of spins or orbitals brings, so the crystal may be unstable against one.", "The values with spin–orbit coupling rest on a further run, with no atom moved. All the others leave it out.", "The hull is built from a list of measured and predicted phases of these elements, in the same method. Most of those were relaxed by a learned potential and then loosely by DFT, which in a few left the potential's cell as it was.", "The states at the Fermi level are averaged over about 0.1 eV.", "A label such as Ba1 counts that element's sites, in the structure's order.", "The formation energy is relative to bcc Ba, fcc Ca, rhombohedral Sb and O₂ molecules.", "Our list of phases has no other structure of this formula, so none was compared."], "values": {"formation_energy_eV_per_atom": -2.394, "energy_above_hull_meV_per_atom": 81, "cohesive_energy_eV_per_atom": 4.92, "band_gap_eV": 0.0, "states_at_fermi_level_per_eV_per_atom": 0.26, "unenhanced_sommerfeld_coefficient_mJ_per_K2_per_mol_of_atoms": 0.62, "density_g_per_cm3": 5.93, "volume_Å3_per_atom": 18.46, "magnetic_order": "none", "formation_energy_with_spin_orbit_eV_per_atom": -2.39, "band_gap_with_spin_orbit_eV": 0.0, "states_at_fermi_level_with_spin_orbit_per_eV_per_atom": 0.26, "dimensions_of_bonding": 3, "is_polar": false, "nearest_neighbours_Å": {"Sb–O": 2.0, "Ca–O": 2.28, "Ba–O": 2.85}, "neighbours": {"Ba1": "6 O at 2.87 Å", "Ba2": "9 O (3 at 2.85 and 6 at 3.03 Å)", "Ca": "6 O at 2.28 Å [CaO₆ octahedron]", "Sb": "3 O at 2.00 Å [SbO₃ trigonal pyramid]", "O": "1 Sb at 2.00 Å, 1 Ca at 2.28 Å and 4 Ba (1 at 2.85, 1 at 2.87 and 2 at 3.03 Å)"}, "shortest_distances_of_other_pairs_Å": {"Ba–Sb": 3.52, "Ba–Ca": 3.54}, "lowest_mixture_of_other_formulas": [{"formula": "Ba3Sb2O6", "space_group": "P-1", "share_of_atoms": 0.688, "formation_energy_eV_per_atom": -2.399, "structure_is_from": "the Materials Project"}, {"formula": "CaO", "space_group": "Fm-3m", "share_of_atoms": 0.167, "formation_energy_eV_per_atom": -3.219, "structure_is_from": "the Materials Project"}, {"formula": "Ba3Sb4O", "space_group": "P2_1/c", "share_of_atoms": 0.083, "formation_energy_eV_per_atom": -1.394, "structure_is_from": "the Materials Project"}, {"formula": "BaO", "space_group": "Fm-3m", "share_of_atoms": 0.062, "formation_energy_eV_per_atom": -2.759, "structure_is_from": "the Materials Project"}], "energy_above_that_mixture_meV_per_atom": 81}, "structure": {"cell": {"a": 6.008, "c": 7.087}, "sites": [["Ba", "1a", 0, 0, 0], ["Ba", "2d", "1/3", "2/3", 0.3593], ["Ca", "1b", 0, 0, 0.5], ["Sb", "2d", "1/3", "2/3", 0.8558], ["O", "6i", 0.1772, 0.8228, 0.6903]], "relaxed_in": "r²SCAN", "before_relaxation": {"source": "a calculated one from the Alexandria database", "space_group": "P-3m1", "cell": {"a": 6.09, "c": 7.158}, "sites": [["Ba", "1a", 0, 0, 0], ["Ba", "2d", "1/3", "2/3", 0.3582], ["Ca", "1b", 0, 0, 0.5], ["Sb", "2d", "1/3", "2/3", 0.8547], ["O", "6i", 0.177, 0.823, 0.6898]]}}, "notes_on_the_results": {"notes": ["Through its 6 O, Ba1 shares faces with 2 Ca, edges with 6 Ba, and corners with 6 Ba (Ba–O–Ba 175°) and 6 Sb. Through its 9 O, Ba2 shares faces with 3 Ba, 3 Ca and 1 Sb, edges with 3 Ba and 3 Sb, and corners with 9 Ba. Through its 6 O, Ca shares faces with 8 Ba, and corners with 6 Sb. Through its 3 O, Sb shares a face with 1 Ba, edges with 3 Ba, and corners with 3 Ba and 3 Ca.", "No moments survive from a start with parallel spins."]}, "run_times": {"relaxation_and_ground_state": ["The learned potential PET-MAD, first guess at the structure, which DFT may not use (12 atoms): 12 s on 4 vCPUs (AMD EPYC).", "r²SCAN single point, 4 runs (12 atoms): from 9 s (100 k-points, light settings) to 30 s (448 k-points) on 4 vCPUs (Intel Xeon), summing to 71 s.", "r²SCAN relaxation (12 atoms, 180 k-points, 5 steps): 7 s on 16 vCPUs (AMD EPYC).", "r²SCAN single point with band energies (12 atoms, 288 k-points, bands at 131 k-points): 6 s on 16 vCPUs (AMD EPYC).", "r²SCAN single point with density of states (12 atoms, 100 k-points, 800-point k-mesh for the density of states): 9 s on 16 vCPUs (AMD EPYC).", "r²SCAN+SOC single point with density of states (12 atoms, 100 k-points, 800-point k-mesh for the density of states): 12 s on 16 vCPUs (AMD EPYC).", "Together these used 15 vCPU-minutes."]}}